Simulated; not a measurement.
{"formula": "SrMg2N2", "space_group": "P-3m1", "property": "point defect", "of": {"defect": "interstitial Mg"}, "method": {"name": "DD-RSH-CAM supercell at one k-point, with the atoms held where r²SCAN left them after a search in PBEsol, and corrected for its size", "program": "VASP 6.6.1, with our DFT code for the band gap and the permittivities, and pydefect 0.10.1 for the correction", "known_error": "This sort of defect wasn't checked systematically, but donors' levels deeper than 0.1 eV were 0.4 eV from measured ones on average, and anion vacancies' 0.2 eV."}, "notes": ["Charges from +2 to 0 were calculated, in a supercell of 60 atoms whose images lie 9.6 Å apart. There, at one mean-value k-point, away from Γ, VASP relaxed six defect structures with PBEsol, and then, with r²SCAN, the best at each charge that the defect held. A relaxation stops, often at its first step in the second functional, once it is predicted to gain under 4 meV more in the first or 8 meV in the second, and that gain is counted. One that runs out of steps may have up to 50 meV left. The size correction (after Kumagai and Oba) uses a static permittivity of 14.4 to 19.1 by axis.", "Only its likeliest places were calculated, so a lower one may have been missed. Only the nearest neighbours are listed, so longer bonds may be left out.", "A shallow level's depth isn't the hybrid's own, since the model takes its mass and permittivity from the study in r²SCAN.", "The remaining notes are on the crystal's structure and ground state.", "The gap in r²SCAN is typically 20 to 30% too narrow, by our tests."], "caution": "Some of these results are doubtful; see the notes after them.", "structure": {"cell": {"a": 3.612, "c": 6.346}, "sites": [["Sr", "1a", 0, 0, 0], ["Mg", "2d", "1/3", "2/3", 0.3694], ["N", "2d", "1/3", "2/3", 0.7195]], "relaxed_in": "r²SCAN", "starting_structure": "a calculated one from the Materials Project"}, "values": {"host_band_gap_eV": 3.33, "stable_charges": [2, 1, 0], "further_charges_may_be_stable": true, "transition_levels": [{"charges": "+2/+1", "above_valence_band_eV": 3.28, "below_conduction_band_eV": 0.05, "kind": "shallow donor"}, {"charges": "+1/0", "above_valence_band_eV": 3.32, "below_conduction_band_eV": 0.01, "kind": "shallow donor"}]}, "ground_state": {"method": "r²SCAN", "program": "our DFT code", "energy_above_hull_meV_per_atom": 0, "magnetic_order": "none"}, "notes_on_the_results": {"notes": ["VASP then ran DD-RSH-CAM on two of the defect's structures and on the perfect cell, with the atoms held. Those are the states that were stable in r²SCAN or might become so, and the hybrid hasn't tested any other charge. The valence-band top is the perfect cell's highest level, moved by r²SCAN's step from its k-point to the true top, and the gap of 3.3 eV is DD-RSH-CAM's by our DFT code. DD-RSH-CAM's share of exact exchange falls from 100% at short range to 19% at long range, which is the inverse of the crystal's electronic permittivity, and is half way between at 0.4 Å.", "As the Fermi level rises through the gap, the defect's charge goes from +2 to +1, then 0. (+2/+1) is shallow: no deeper state of its electron was found, and a hydrogen-like model with a calculated band mass of 0.24 free-electron masses binds it by roughly 0.052 eV. (+1/0) is shallow: no deeper state of its electron was found, and a hydrogen-like model with a calculated band mass of 0.24 free-electron masses binds it by roughly 0.013 eV. No negative state was found to be stable in the gap.", "Counting from the valence-band top, the study from r²SCAN's energies, in HSE06's gap of 2.9 eV, has (+2/+1) shallow, about 0.052 eV from the conduction-band bottom by a hydrogen-like model; (+1/0) shallow, about 0.013 eV from the conduction-band bottom by a hydrogen-like model.", "At a charge of +2, it has 6 N at 2.36 Å and 6 Mg at 2.44 Å.", "No run was made at a negative charge, since the search stops where PBEsol shows no level of the defect's own for more electrons, so such a state isn't ruled out."]}, "run_times": {"this_property": ["Our DFT code, r²SCAN DFPT permittivity and Born charges with their ground state (5 atoms, 243 k-points, further k-points of its own for the field's response): 14 s on 4 vCPUs (AMD EPYC).", "Our DFT code, RPA@r²SCAN dielectric matrix at one q-point with its ground state (5 atoms, 9 k-points, 643 empty bands, 150 eV screening cutoff): 5 s on 4 vCPUs (AMD EPYC).", "Our DFT code, DD-RSH-CAM single point (5 atoms, 196 k-points): 11 s on 16 vCPUs (AMD EPYC).", "Our DFT code, DD-RSH-CAM's screened stand-in single point with band energies (5 atoms, 196 k-points, bands at 3 k-points): 21 s on 16 vCPUs (AMD EPYC).", "Our DFT code, r²SCAN single point (5 atoms, 196 k-points): 7 s on 4 vCPUs (Intel Xeon).", "Our DFT code, HSE06 single point with band energies (5 atoms, 196 k-points, bands at 3 k-points): 18 s on 16 vCPUs (AMD EPYC).", "Our DFT code, r²SCAN single point with band energies (5 atoms, 288 k-points, bands at 4 k-points): 7 s on 4 vCPUs (Intel Xeon).", "Our DFT code, r²SCAN DFPT Γ-point phonons, permittivity and Born charges with their ground state (5 atoms, 243 k-points, further k-points of its own for the field's response): 26 s on 4 vCPUs (AMD EPYC).", "pydefect, finite-size charge corrections, 7 runs: 2 to 3 s each on 4 vCPUs (AMD EPYC), summing to 17 s.", "Its runs, timed or not, include those on the perfect crystal, and the semilocal search for the defect's structures."]}}